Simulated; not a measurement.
{"formula": "Tc", "space_group": "P6_3/mmc", "property": "relaxed structure and ground state", "method": {"name": "PBE0", "program": "dft", "in_general": "The crystal is relaxed with density functional theory in a plane-wave PAW code, using PBE0, a hybrid functional with a quarter of exact exchange, with spin. DFT starts from a learned potential's guess (PET-MAD or PET-OMat) where that lies near the starting structure, and from the starting structure too where the guess goes far. A few collinear magnetic orders are tried wherever a moment survives, and the relaxation keeps the starting symmetry unless such an order lowers it. All this is at 0 K, for perfectly ordered crystals, without zero-point energy, spin–orbit coupling, a Hubbard U or long-range dispersion forces. Here r²SCAN relaxes each crystal first and searches its magnetic orders. PBE0 then relaxes it again on a coarser k-mesh, and its energy is corrected to the usual mesh by the change that r²SCAN shows between the two. In HSE06, where we tested it, that leaves an error of about 2 meV per atom in an insulator, and up to 20 in a metal. Where both functionals give a crystal no moments and a gap of over 0.15 eV, and r²SCAN shows that the coarser mesh displaces its structure, that is corrected in the same way."}, "notes": ["Technetium has no stable isotope, so this crystal is radioactive.", "PBE0 began from r²SCAN's result, and ran on a coarser k-mesh. Its energy is corrected to the usual mesh by the change that r²SCAN shows between the two, which in a metal leaves it uncertain by 5 to 20 meV per atom."], "values": {"volume_Å3_per_atom": 13.93, "density_g_per_cm3": 11.67, "formation_energy_eV_per_atom": 0.0, "band_gap_eV": 0.0, "magnetic_order": "none"}, "structure": {"cell": {"a": 2.722, "c": 4.342}, "sites": [["Tc", "2c", "1/3", "2/3", 0.25]], "relaxed_in": "PBE0", "starting_structure": "a measured one from the Crystallography Open Database", "before_relaxation": {"space_group": "P6_3/mmc", "cell": {"a": 2.74, "c": 4.398}, "sites": [["Tc", "2c", "1/3", "2/3", 0.25]]}}, "measured": ["Measured at an unlisted temperature: a = 2.740 Å and c = 4.398 Å (Trzebiatowski and Rudzinski, Journal of the Less-Common Metals 6, 244, 1964; COD 1541062). The relaxed volume is 2.6% smaller."], "notes_on_the_results": {"notes": ["Relaxed Tc: space group P6_3/mmc, 2 atoms in the primitive cell, 13.93 Å³ per atom, 11.67 g/cm³", "Neighbours: Tc has 12 Tc (6 at 2.68 and 6 at 2.72 Å) [anticuboctahedron].", "Formation energy: 0.000 eV per atom, from hcp Tc (space group P6_3/mmc).", "Magnetism: no moments. No lower state with moments came from a search in r²SCAN, or from a start with high spins in PBE0.", "r²SCAN had relaxed the crystal to 14.20 Å³ per atom.", "Band gap (PBE0): none, so it is a metal."]}, "run_times": {"this_calculation": ["r²SCAN single point, 5 runs (2 atoms): from 3 s (2,250 k-points, light settings) to 6 s (8,640 k-points) on 4 vCPUs, summing to 21 s.", "r²SCAN relaxation, 2 runs (2 atoms): 6 s (3,888 k-points, 6 steps) and 8 s (8,640 k-points, 4 steps) on 4 vCPUs (AMD EPYC).", "PBE0 single point, 3 runs (2 atoms, 1,764 k-points): from 47 s to 2.3 min (spin-polarised) on 16 vCPUs (AMD EPYC), summing to 4.7 min.", "PBE0 relaxation (2 atoms, 1,764 k-points, 5 steps): 4.6 min on 16 vCPUs (AMD EPYC).", "Together these used 2.5 vCPU-hours."]}}